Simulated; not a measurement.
{"molecule": "TaFCl3", "what": "The cross section and rate for the ionisation of trichlorofluorotantalum by electrons, with its polarisability, in the gas", "formula": "Cl3FTa", "about": "Each species is calculated as one molecule in vacuum, in its lowest form found. Molecules are chosen to fill series, and some have never been made.", "series": ["The ions of MFCl3, in the gas", "The ions of TaCl3X, in the gas", "The ions of TaFₙCl3, in the gas", "The ions of TaF₄₋ₙClₙ, in the gas", "The ions of TaFClₙ, in the gas"], "method": {"structure": "The lowest form found of the neutral, a doublet, from starts that the learned potential OrbMol-v2 proposed. It was relaxed in ωB97X-D3(BJ), in PySCF.", "cross_section": "The binary-encounter-Bethe (BEB) model of Kim and Rudd (Phys. Rev. A 50, 3954), a formula with no fitted constant, on the binding and kinetic energies of Hartree–Fock orbitals from PySCF 2.15.1. Those are in def2-TZVP. The level with the largest share (95%) of the orbital that ωB97X-D3(BJ)'s ion lacks is moved to ωB97M-V's vertical ionisation energy, as is any that lies above that, and the others keep Hartree–Fock's energies, which are often too deep. The rates depend strongly on those levels, so they're rougher than the peak. It's the total over all the ions that a collision gives, but leaves out excitation followed by autoionisation. Orbitals of like energies are listed together. Atoms beyond Ne have that basis uncontracted, and SBKJC core potentials, after Huo and Kim (Chem. Phys. Lett. 319, 576). Ionisation from those cores is left out.", "on_G₀W₀'s_levels": "The same sum, on ωB97X-D3(BJ)'s orbitals in that basis, with their binding energies from PySCF's G₀W₀ (density-fitted, by analytic continuation), and with no level moved. Each estimates a band of the photoelectron spectrum, without spin–orbit coupling, though beyond about 20 eV a real band often breaks up into satellites. Levels that DFT puts deeper than 40 eV only keep DFT's energies, and are marked so. A level's make-up is Löwdin's, in the free atoms' orbitals. Each spin has levels of its own, which only roughly stand for the ion's multiplets.", "dipole_and_polarisability": "ωB97M-V without its VV10 term, in PySCF, with all electrons in x2c-TZVPPall and diffuse functions. The polarisability is the electronic part alone, from the dipole in small static fields."}, "checks_against_measurements": ["On 1 measured peak cross section of a transition metal's compound, BEB on Hartree–Fock's levels is off by 0.30 Å² (2.0%), but that is too few to judge. BEB on G₀W₀'s levels is off by 9.7%.", "The rates, and the cross sections away from the peak, aren't checked.", "On 23 measured first photoelectron bands of transition metals' compounds (mostly closed shells), G₀W₀ is off by a mean of 0.25 eV (2.6%) and at most 0.7 eV, which passes the limit of 5% that was set beforehand. Their deeper levels aren't checked.", "On 16 measured polarisabilities (of hydrides, halides, three metallocenes and OsO4), ωB97M-V is off by a mean of 0.31 Å³ (3.6%), which passes the limit of 6% that was set beforehand, as do its trends. It had no case like this one, so this counts as unchecked."], "vertical_ionisation_energy_eV": {"ωB97M-V": 8.02, "PBE0-D3(BJ)": 7.91, "r²SCAN-D4": 7.77, "B2GP-PLYP-D3(BJ)": 7.76, "CCSD(T)": 7.83}, "Hartree–Fock_orbitals_[binding_eV,kinetic_eV,electrons]": [[9.8, 43.1, 1, "moved to the ionisation energy"], [12.9, 24.2, 2], [13.3, 24.0, 3], [13.6, 23.4, 2], [14.0, 22.5, 2], [14.4, 22.9, 2], [14.7, 26.8, 3], [15.0, 27.7, 2], [15.6, 24.9, 2], [18.4, 77.9, 3], [18.7, 78.2, 1], [19.2, 80.7, 2], [30.0, 15.8, 6], [42.6, 105.5, 2], [50.9, 47.2, 1], [52.2, 46.9, 2], [53.3, 46.5, 3], [91.3, 36.0, 2], [715.9, 1013.4, 2]], "BEB_cross_section_Å²": {"10 eV": 0.185, "12 eV": 0.363, "15 eV": 1.19, "20 eV": 4.31, "30 eV": 8.71, "50 eV": 12.4, "70 eV": 13.3, "100 eV": 13.1, "200 eV": 10.6, "500 eV": 6.28, "1000 eV": 3.83}, "its_peak": {"eV": 78, "Å²": 13.4}, "BEB_rate_coefficient_for_Maxwellian_electrons_m³_per_s": {"kT = 2 eV": {"value": 2.8e-16, "with_the_methods'_highest_and_lowest_ionisation_energies": [2.8e-16, 3.1e-16]}, "kT = 3 eV": {"value": 2.2e-15, "with_the_methods'_highest_and_lowest_ionisation_energies": [2.2e-15, 2.3e-15]}, "kT = 5 eV": {"value": 1.5e-14, "with_the_methods'_highest_and_lowest_ionisation_energies": [1.5e-14, 1.6e-14]}, "kT = 10 eV": {"value": 8.6e-14, "with_the_methods'_highest_and_lowest_ionisation_energies": [8.6e-14, 8.7e-14]}}, "on_G₀W₀'s_levels": {"G₀W₀_levels_[binding_eV,kinetic_eV,electrons,make-up]": [[7.8, 43.3, 1, "61% Ta 5d, 26% Cl 3p"], [12.1, 24.6, 2, "100% Cl 3p"], [12.5, 25.6, 4, "95% Cl 3p"], [13.0, 23.3, 3, "91% Cl 3p"], [13.3, 25.9, 3, "82% Cl 3p"], [13.7, 26.5, 2, "78% Cl 3p"], [13.8, 30.7, 2, "76% Cl 3p"], [14.5, 25.1, 2, "78% Cl 3p"], [16.0, 75.5, 4, "84% F 2p"], [16.8, 80.1, 2, "82% F 2p"], [25.2, 15.9, 6, "90% Cl 3s"], [36.4, 107.7, 2, "89% F 2s"], [46.8, 46.5, 2, "98% Ta 5p", "DFT's"], [47.7, 46.4, 4, "97% Ta 5p", "DFT's"], [81.8, 36.5, 2, "98% Ta 5s", "DFT's"], [674.5, 1012.9, 2, "100% F 1s", "DFT's"]], "BEB_cross_section_Å²": {"8 eV": 0.0153, "10 eV": 0.213, "12 eV": 0.397, "15 eV": 1.97, "20 eV": 5.7, "30 eV": 10.7, "50 eV": 14.6, "70 eV": 15.4, "100 eV": 15.0, "200 eV": 12.0, "500 eV": 7.04, "1000 eV": 4.27}, "its_peak": {"eV": 74, "Å²": 15.5}, "BEB_rate_coefficient_for_Maxwellian_electrons_m³_per_s": {"kT = 2 eV": 3.8e-16, "kT = 3 eV": 3e-15, "kT = 5 eV": 2e-14, "kT = 10 eV": 1.1e-13}, "agreement": "Its first level, at 7.83 eV, is 2% below ωB97M-V's vertical ionisation energy without its spin–orbit shift. Its peak is 16% above that on Hartree–Fock's levels, and its rate at kT = 3 eV is 36% above theirs."}, "in_ωB97M-V": {"dipole_moment_D": 0.32, "mean_polarisability_Å³": 12.4}, "atoms_in_ωB97X-D3(BJ)_Å": "Ta 0.000 0.000 0.000; F -0.520 1.460 -1.034; Cl -0.949 0.523 2.006; Cl 2.094 -0.665 0.619; Cl -0.682 -1.733 -1.315", "run_times": ["ωB97X-D3(BJ) relaxations of a neutral species, with its vibrations, and its single points in four functionals and with spin–orbit coupling, and its ions at that structure, its Hartree–Fock orbitals and its dipole in small fields, in PySCF (5 atoms): 616 s on 8 vCPUs (AMD EPYC).", "ωB97X-D3(BJ) single points of a neutral and its cation, with the neutral's Hartree–Fock orbitals and G0W0 levels, in PySCF (5 atoms): 119 s on 4 vCPUs (Intel Xeon)."]}